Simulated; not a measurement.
{"formula": "Sr2BiInS5", "space_group": "Cmc2_1", "property": "large polarons", "method": {"name": "r²SCAN+rVV10, by Fröhlich's model and Feynman's solution of it, from the band masses, the Born charges and the vibrations at Γ, with the response to a field in r²SCAN", "program": "dft", "known_error": "In our tests on six simple semiconductors and halides, the electrons' coupling lay within 20% of the value that follows from measurements in five (listed by Devreese, arXiv:cond-mat/0004497) and was half of it in CuCl (whose measured phonon we took from memory), and holes, edges of d or f bands and compounds of Pb, Bi or Po weren't tested."}, "notes": ["Spin–orbit coupling is left out. Where an edge is made of the levels of Bi or In, other than s levels, it can change that carrier's mass severalfold, and the other values change with the mass.", "Masses are in electron masses, at the polar phonons' energy from each band edge, and α is the Fröhlich coupling. The model leaves out short-range forces, which can trap a carrier whatever its α.", "Here k is in the reciprocal vectors of the cell that is given.", "The remaining notes are on the crystal's structure and ground state.", "Without spin–orbit coupling, the gap in r²SCAN+rVV10 of a compound of Pb, Bi or Po can be far wider than the real one, as it is in PbTe and Bi₂Te₃.", "With spin–orbit coupling a gap in r²SCAN+rVV10 is usually too narrow, so it needn't be nearer the real one than the gap without."], "values": {"electron_frohlich_coupling": 1.4, "electron_polaron_binding_meV": 41, "electron_polaron_mass_m_e": 0.4, "hole_frohlich_coupling": 2.06, "hole_polaron_binding_meV": 61, "hole_polaron_mass_m_e": 1.0, "mean_longitudinal_polar_phonon_meV": 29}, "structure": {"cell": {"a": 4.061, "b": 17.787, "c": 12.425}, "sites": [["Sr", "4a", 0, 0.1101, 0], ["Sr", "4a", 0, 0.1293, 0.3717], ["Bi", "4a", 0, 0.2174, 0.6603], ["In", "4a", 0, 0.4477, 0.2382], ["S", "4a", 0, 0.0448, 0.6244], ["S", "4a", 0, 0.2817, 0.0093], ["S", "4a", 0, 0.316, 0.3207], ["S", "4a", 0, 0.3634, 0.6824], ["S", "4a", 0, 0.4933, 0.9127]], "relaxed_in": "r²SCAN+rVV10", "starting_structure": "a calculated one from the Alexandria database"}, "ground_state": {"method": "r²SCAN+rVV10", "program": "dft", "energy_above_hull_meV_per_atom": 0, "magnetic_order": "none"}, "notes_on_the_results": {"notes": ["ε∞ is 6.50 and ε₀ is 24.2, and 1/ε∞ − 1/ε₀, as a mean over directions, is 0.110. The longitudinal polar modes that screen most lie between 16 and 41 meV.", "Electrons, at Γ: the conductivity mass is 0.30, and α uses ⟨√m⟩² = 0.33. Summed over the polar modes, α is 1.40, and with a mean phonon of 29 meV the length √(ħ/2mω) is 20.2 Å. The polaron is bound by 40.7 meV, and its mass is 0.40. By direction and band, the masses run from about 0.19 to 0.62 or more, so one mass stands for them only roughly.", "Holes, at a point near k = (0.24, 1, 0): the conductivity mass is 0.69, and α uses ⟨√m⟩² = 0.71. Summed over the polar modes, α is 2.06, and with a mean phonon of 29 meV the length √(ħ/2mω) is 13.7 Å. The polaron is bound by 60.7 meV, and its mass is 1.0."]}, "run_times": {"this_property": ["r²SCAN+rVV10 finite-difference Γ-point phonons with their ground state (18 atoms, 40 k-points): 3.0 min on 16 vCPUs (Intel Xeon).", "r²SCAN DFPT permittivity and Born charges with their ground state (18 atoms, 40 k-points, further k-points of its own for the field's response): 53 s on 16 vCPUs (Intel Xeon).", "r²SCAN+rVV10 single point with band energies, 2 runs (18 atoms, 24 k-points): 33 s (bands at 56 k-points) and 44 s (bands at 98 k-points) on 16 vCPUs (Intel Xeon).", "Together these used 83 vCPU-minutes."]}}